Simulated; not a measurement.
{"formula": "BaTe2", "space_group": "C2/c", "property": "orbital make-up of the electronic states", "method": {"name": "r²SCAN+rVV10, with Löwdin's projections of the states", "program": "our DFT code", "known_error": "In our tests on 61 crystals, our DFT code and VASP agreed within 0.05 eV on a centre and 1 point on a share nine times in ten, but another choice of orbitals often changes a share by 10 to 60% of itself, and typically moves a centre by 0.1 eV, or by 0.3 for an early metal's d and 0.7 for a metal's p."}, "notes": ["Our DFT code projects the states on free atoms' orbitals, made orthogonal by Löwdin's method, and our own script averages over energy, so counts and shares are approximate.", "A shell's centre is the mean energy of the middle 80% of its filled states, over all its element's atoms, and its marks are the means around their 10% and 90% points. Its count includes its share of the bonds, so a formally empty shell has one too.", "Energies are from the valence-band top, and states are counted down to −17 eV. A shell may have gaps between its marks, so its centre is a mean and needn't be a level. Weight in a distant band can pull a mark far out, and the centre too.", "The shares of the highest filled and the lowest empty state are means over any states that are degenerate with them. Those within 0.3 eV can differ, since a flatter band nearby can outweigh that state.", "The rest of the states lies in shells that aren't named, such as most elements' outer s, or in no orbital, as between the atoms. Most metals' empty p shells aren't projected on, so their neighbours' counts and shares take in part of that weight.", "The empty d shell of Ba is projected on for the shares, and not for the counts.", "The d shell of Ba is wide enough to take in part of the neighbours' states, so its weight in the filled states can be too high.", "These states are calculated without spin–orbit coupling, which would split Ba 5p and Te 5p.", "The remaining notes are on the crystal's structure and ground state.", "Without spin–orbit coupling, a narrow gap in r²SCAN+rVV10 of a compound of Sb, Te, Hg or Tl can be too wide as well as too narrow.", "With spin–orbit coupling a gap in r²SCAN+rVV10 is usually too narrow, so it needn't be nearer the real one than the gap without."], "caution": "The crystal's structure or ground state is in some doubt; see the notes after the results.", "structure": {"cell": {"a": 10.77, "b": 5.244, "c": 9.769, "beta": 118.46}, "sites": [["Ba", "4e", 0, 0.1152, 0.25], ["Te", "8f", 0.1538, 0.3862, 0.0337]], "relaxed_in": "r²SCAN+rVV10", "starting_structure": "a calculated one from the Alexandria database"}, "values": {"filled_shells": {"Ba 5p": {"electrons_per_atom": 6.0, "centre_eV": -12.98, "lower_mark_eV": -13.2, "upper_mark_eV": -12.4}, "Te 5s": {"electrons_per_atom": 1.9, "centre_eV": -10.27, "lower_mark_eV": -12.0, "upper_mark_eV": -7.9}, "Te 5p": {"electrons_per_atom": 4.8, "centre_eV": -1.77, "lower_mark_eV": -4.2, "upper_mark_eV": -0.4}}, "shares_within_0.3_eV_of_the_valence_band_top_percent": {"Te 5p": 87, "Ba 5d": 11, "Te 5s": 1, "the rest": 2}, "shares_within_0.3_eV_of_the_conduction_band_bottom_percent": {"Te 5p": 78, "Te 5s": 9, "Ba 5d": 9, "the rest": 4}, "shares_of_the_highest_filled_state_percent": {"Te 5p": 86, "Ba 5d": 12, "the rest": 1}, "shares_of_the_lowest_empty_state_percent": {"Te 5p": 73, "Ba 5d": 13, "Te 5s": 11, "the rest": 3}}, "ground_state": {"method": "r²SCAN+rVV10", "program": "our DFT code", "energy_above_hull_meV_per_atom": 31, "magnetic_order": "none"}, "notes_on_the_results": {"notes": ["The highest energy at which Ba 5p holds most of the states is −12.85 eV, and the next band begins 1.00 eV above that.", "The remaining notes are on the crystal's structure and ground state.", "The crystal lies 31 meV per atom above another structure of this formula, one from the Materials Project in space group I4/mcm."]}, "run_times": {"this_property": ["Our DFT code, r²SCAN+rVV10 single point with density of states, 2 runs (6 atoms, 7×7×7 k-mesh, 12×12×12 k-mesh for the density of states): 39 to 40 s each on 16 vCPUs (AMD EPYC).", "Of these, the runs added for the analysis of the shells (methods run: r²SCAN+rVV10) used 10 vCPU-minutes.", "Of these, the runs added for the analysis of the band edges (methods run: r²SCAN+rVV10) used 11 vCPU-minutes.", "A calculation may also rest on runs that weren't added for it."]}}